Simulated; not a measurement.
{"formula": "ZrTi2Cu2Zn2", "space_group": "C2/m", "property": "Bader charges", "method": {"name": "r²SCAN, with Bader's analysis of the density", "program": "our DFT code", "known_error": "In our tests on over 100 crystals, our DFT code's and VASP's mean charges of an element differed by 0.01 e in the median, and by about 0.3 e at most, in perchlorates, where our DFT code's match a calculation with all the electrons."}, "notes": ["A Bader charge is not an oxidation state: in a salt it's usually smaller, and in an alloy it also counts how the atoms share the space.", "Our own script averages the atoms' charges, and gives any maximum of the density on a bond between two like atoms of a non-metal or metalloid to those atoms.", "Electrons between the atoms, as in an electride, count as an atom's unless the density has a maximum there.", "The remaining notes are on the crystal's structure and ground state.", "r²SCAN can give a metal moments that are too large, or that the real one lacks, and can choose the wrong order."], "caution": "The crystal's structure or ground state is in some doubt; see the notes after the results.", "structure": {"cell": {"a": 9.024, "b": 4.247, "c": 5.629, "beta": 93.61}, "sites": [["Zr", "2a", 0, 0, 0], ["Ti", "4i", 0.3937, 0, 0.3102], ["Cu", "4i", 0.1262, 0, 0.4436], ["Zn", "4i", 0.3051, 0, 0.8107]], "relaxed_in": "r²SCAN", "starting_structure": "a calculated one from the Alexandria database"}, "values": {"mean_charges_e": {"Zr": 1.08, "Ti": 1.08, "Cu": -0.87, "Zn": -0.75}, "mean_basin_volumes_Å3": {"Zr": 16.4, "Ti": 12.0, "Cu": 15.7, "Zn": 17.9}}, "ground_state": {"method": "r²SCAN", "program": "our DFT code", "energy_above_hull_meV_per_atom": 96, "magnetic_order": "antiferromagnetic", "kind_of_order_is_decided_in_this_method": false}, "notes_on_the_results": {"notes": ["The remaining notes are on the crystal's structure and ground state.", "The magnetic order is undecided, since the lowest states are too close to rank with confidence."]}, "run_times": {"this_property": ["Our DFT code, r²SCAN single point with Bader charges (14 atoms, 486 k-points, spin-polarised): 1.9 min on 16 vCPUs (Intel Xeon)."]}}